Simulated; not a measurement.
{"fragment": "CH3CNC(CH2)CH2", "formula": "C5H7N", "face": "θ-CuAl₂(001)", "about": "Part of a network of reactions for the thermal atomic layer deposition of CuAl2 on itself. The slab was cut from the crystal at rev-vdW-DF2's lattice (a = 6.044, c = 4.870 Å), and is 7.1 Å thick, with its lowest 55% of atoms held and Al outermost. In rev-vdW-DF2 it had the lowest surface energy of 29 endings of 9 low-index faces that aren't polar, each in its smallest cell, at chemical potentials midway between those of the film's equilibria with its two neighbouring solids. In rev-vdW-DF2's tests of this slab with Cl, CO and an adatom, a finer k-mesh than the energies' moved an energy of adsorption by up to 0.07 eV (5.8%), a wider cell (where the site was the same) by 0.02 eV (1.8%), and more held layers by 0.10 eV (8.0%), where the percentages are of those energies' mean size. The film is taken to be this form of the crystal, though it may grow in another, or be amorphous.", "method": "Plane-wave PAW DFT. rev-vdW-DF2 made the structures and vibrations, from starts that learned potentials proposed, and r²SCAN+rVV10, optB88-vdW and RPBE are single points on those structures. optB88-vdW is close kin to rev-vdW-DF2, so their agreement shows little, and RPBE has no dispersion, so it binds large fragments too weakly. A star marks what is adsorbed. Each fragment is alone in its cell on a clean face, where a film that grows is crowded and rough. Energies are electronic, with no zero-point energy unless they say so. The slab is Al64Cu24, with its lowest 48 atoms held, in a cell of 1.46 nm² by 25 Å, with a dipole correction. Its k-mesh is 3×3 for structures and 3×3 for energies, which are extrapolated from a Gaussian smearing of 0.2 eV. Each energy had a search for lower electronic states. rev-vdW-DF2's also tested for a magnet, and the other methods have spin only where it found one. Free molecules and solids were relaxed in rev-vdW-DF2 too, in cells and meshes of their own, and each method has one cutoff for them and the slab. Atoms count as bonded within 1.22 times the sum of their covalent radii plus 0.1 Å, and hollows of different stacking aren't told apart. Wavenumbers are with the slab held still, so by the reduced mass the stretch of a bond to one of its atoms is too low, by up to about half where that atom is much the lighter.", "search": "The learned potential PET-MAD relaxed 112 starts, which were made by docking it at random sites. It then tried 96 changes to the lowest. Another learned potential relaxed 144 more starts. DFT relaxed 4 of the proposed structures.", "known_errors": ["Against 9 binding energies of H, O and small molecules on Ru, Rh and Ir, derived from measurements, the mean absolute error was 0.33 eV (29% of the mean size) in rev-vdW-DF2, 0.49 (43%) in r²SCAN+rVV10, 0.33 (29%) in optB88-vdW and 0.29 (25%) in RPBE. In rev-vdW-DF2, all of them were too strong. RPBE's error is mostly that of NH₃ and two alkanes, which it binds too weakly or not at all. In rev-vdW-DF2, 7 differences between them of over 0.2 eV (0.61 on average) were 25% off, and 100% had the right sign. So rev-vdW-DF2 missed our pass mark (0.2 eV and 25%, with differences under 50% off and 85% right in sign). Trends between faces are barely tested. No measured case had a halogen, a precursor or a large ligand, or was on Mo or a compound.", "A random 75 early fragments were searched again, about three times as hard and from another seed. In rev-vdW-DF2 that found a state over 0.1 eV lower (3% of a mean formation energy) in 6 of them, by at most 0.8 eV. The larger ones among them had had about 50 to 65 starts on PET-MAD, where later ones have 112."], "first_starts_that_became_something_else_on_PET-MAD": {"cyclo[C(CH2)CH2C(CH3)N]*": 1}, "formation_energy_eV": {"reaction": "5 CH4(g) + NH3(g) → CH3CNC(CH2)CH2* + 8 H2(g)", "rev-vdW-DF2": 4.26, "r²SCAN+rVV10": 4.97, "optB88-vdW": 4.05, "RPBE": 6.08, "range": "2.03 eV, 42% of their mean size (0.92 eV without RPBE)", "signs": "agree"}, "in_rev-vdW-DF2": {"bonded": "C to 1 Al (×2); N to 1 Al; C to 2 Al", "bonds_to_the_slab_Å": {"C1–Al(s)": [2.1], "C5–Al(s)": [2.2], "N8–Al(s)": [1.93], "C9–Al(s)": [2.0, 2.11]}, "own_bonds_Å": {"C1–C4": 1.47, "C4–C5": 1.45, "C4–N8": 1.36, "N8–C9": 1.49, "C9–C10": 1.53}, "bader_charge_e": -2.82, "bader_charges_e": {"C1": -0.56, "C4": 0.46, "C5": -0.5, "N8": -1.34, "C9": -0.93, "C10": 0.03}, "work_function_eV": {"clean": 4.06, "with_it": 3.93}, "largest_move_of_a_slab_atom_Å": 0.59, "poses_and_their_eV_above_it_on_the_structures_mesh": [["C to 1 Al (×2); N to 1 Al; C to 2 Al", 0.0], ["C to 1 Al (×2); N to 1 Al; C to 2 Al", 0.24], ["C to 1 Al (×2); N to 1 Al; C to 3 Al", 0.3], ["C to 1 Al (×2); N to 1 Al; C to 2 Al", 0.4]], "structure_Å": "C1 0.00 0.00 2.27; H2 -0.26 -1.04 2.52; H3 0.77 0.37 2.96; C4 -1.15 0.90 2.20; C5 -0.88 2.31 2.39; H6 -1.73 2.97 2.56; H7 -0.07 2.51 3.10; N8 -2.31 0.41 1.68; C9 -3.51 1.25 1.45; C10 -4.20 1.66 2.75; H11 -5.11 2.25 2.54; H12 -3.56 2.27 3.41; H13 -4.51 0.77 3.34; Al(s) 0.83 0.11 0.35; Al(s) -0.12 3.01 0.44; Al(s) -2.10 -0.82 0.21; Al(s) -4.87 0.43 0.06; Al(s) -2.95 2.54 0.03"}, "run_times": ["a search for a fragment's poses with the learned potential PET-MAD (101 atoms): 936 s on 16 vCPUs (Intel Xeon).", "relaxations with a learned potential, and not DFT (101 atoms): 22 s on one shared H100.", "rev-vdW-DF2 relaxation of a slab, 5 runs (88 to 101 atoms): 45 to 649 s each on 16 vCPUs (AMD EPYC, Intel Xeon).", "rev-vdW-DF2 single point on a slab, with a search for lower electronic states, 3 runs (88 to 101 atoms): 29 to 278 s each on 16 vCPUs (AMD EPYC).", "r²SCAN+rVV10 single point on a slab, with a search for lower electronic states, 2 runs (88 to 101 atoms): 112 to 141 s each on 16 vCPUs (AMD EPYC).", "optB88-vdW single point on a slab, with a search for lower electronic states, 2 runs (88 to 101 atoms): 32 to 55 s each on 16 vCPUs (AMD EPYC).", "RPBE single point on a slab, with a search for lower electronic states, 2 runs (88 to 101 atoms): 34 to 37 s each on 16 vCPUs (AMD EPYC).", "rev-vdW-DF2 force constants of an adsorbate by finite differences in the DFT code, 3 runs (101 atoms): 528 to 2,232 s each on 16 vCPUs (AMD EPYC, Intel Xeon)."]}